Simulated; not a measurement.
{"formula": "BaSn2VCl8", "space_group": "P-1", "property": "effective masses", "method": {"name": "r²SCAN+U+rVV10 without spin–orbit coupling or phonons, as the bare bands' conductivity masses, averaged over each edge's carriers at 300 K", "program": "The DFT code and BoltzTraP2 26.3.1"}, "notes": ["A carrier's mass is the harmonic mean over directions.", "The distance to the next band is the least at one k-point, among the states within 0.1 eV of the edge.", "Spin–orbit coupling on its heavy atoms can change the masses markedly.", "The moments are held in their order, which a real crystal may have lost at 300 K. Another order, even of nearly the same energy, can halve or double a heavy mass.", "Values are capped at 50 mₑ. A heavier mass is only rough, and the interpolation's noise can make it far too light.", "These masses can depend strongly on the U, and with the same U two codes differed by a quarter in one of our tests. Real carriers in such a crystal may hop as small polarons, which are left out.", "The remaining notes are on the crystal's structure and ground state.", "In our tests on five chlorides and bromides, the gap in r²SCAN with a U was up to 1.5 eV too narrow.", "r²SCAN+U+rVV10 can choose the wrong magnetic order, or give one to a crystal that really has none."], "caution": "Some of these results are doubtful; see the notes after them.", "values": {"electron_mass_mₑ": 1.4, "electron_masses_by_direction_mₑ": {"at 19° from [1−1−1]": 0.72, "at 23° from [111]": 2.1, "at 9° from [1−11]": 4.4}, "electron_mass_within_layers_mₑ": 1.2, "electron_density_of_states_mass_mₑ": 2.5, "effective_density_of_conduction_states_at_300_K_per_cm3": 1e+20, "distance_to_the_next_conduction_band_of_its_spin_eV": 0.12, "hole_mass_mₑ": "over 50", "hole_masses_by_direction_mₑ": {"at 13° from [110]": 43, "at 14° from the normal to the ab plane": "over 50", "at 25° from [1−10]": "over 50"}, "hole_mass_within_layers_mₑ": "over 50", "hole_density_of_states_mass_mₑ": 19, "effective_density_of_valence_states_at_300_K_per_cm3": 2.1e+21, "distance_to_the_next_valence_band_of_its_spin_eV": 0.02}, "structure": {"cell": {"a": 5.857, "b": 7.024, "c": 7.978, "alpha": 90.02, "beta": 105.73, "gamma": 93.97}, "sites": [["Ba", "1a", 0, 0, 0], ["Sn", "2i", 0.5217, 0.5922, 0.2824], ["V", "1b", 0, 0, 0.5], ["Cl", "2i", 0.2111, 0.2272, 0.3459], ["Cl", "2i", 0.1374, 0.7293, 0.3576], ["Cl", "2i", 0.3585, 0.0407, 0.7633], ["Cl", "2i", 0.2547, 0.6141, -0.0272]], "relaxed_in": "r²SCAN+U+rVV10 (U = 1 eV on V)", "starting_structure": "a calculated one from the Alexandria database"}, "ground_state": {"method": "r²SCAN+U+rVV10", "program": "dft", "energy_above_hull_meV_per_atom": 52, "magnetic_order": "antiferromagnetic"}, "notes_on_the_results": {"notes": ["Holes: 42.8 mₑ at 13° from [110], 85 at 14° from the normal to the ab plane and 140 at 25° from [1−10], with a harmonic mean of 71. Within the layers the mass runs from 79 mₑ at 8° from [101] to 100 at 10° from [10−1], with a harmonic mean of 90. Their density-of-states mass, with all bands and valleys, is 19.3 mₑ. At the edge's own wavevector, the next band of its spin lies 0.10 eV lower. Among the states within 0.1 eV of the edge, that vertical distance falls to about 0.02 eV.", "HSE06 puts a band edge in another valley, so the masses may differ from these.", "The magnetic cell is twice as large as the crystal's primitive cell. That folds the bands, so the next band can be the same one, brought from another wavevector.", "The remaining notes are on the crystal's structure and ground state.", "The crystal's relaxation moved far from the starting structure."], "on_the_method": {"known_error": "We have no test on magnets or on bands as narrow as its holes', whose masses depend strongly on the functional and the U, and whose real carriers often hop as small polarons."}}, "run_times": {"this_property": ["r²SCAN+U+rVV10 single point with band energies, 6 runs (24 atoms, 84 k-points, spin-polarised): from 99 s (bands at 1 k-point) to 4.3 min (bands at 50 k-points) on 16 vCPUs, summing to 16 min.", "BoltzTraP2, band interpolation and Boltzmann transport (24 atoms, 14 bands, 550 irreducible k-points): 5 s on 4 vCPUs (AMD EPYC).", "Together these used 4.4 vCPU-hours."]}}